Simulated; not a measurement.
{"formula": "Na3Li3Sc2F12", "space_group": "Ia-3d", "property": "elastic stiffness", "method": {"name": "r²SCAN, from the stresses under strains of about 1% with the atoms relaxed, at 0 K", "program": "dft", "known_error": "In our tests of r²SCAN on semiconductors and insulators without moments, the bulk modulus was typically 6% from the measured one (167 crystals), and the shear modulus 4%, mostly too high (57)."}, "notes": ["The constants are the independent ones, in Voigt's notation.", "The first three moduli are a polycrystal's, as Hill's means of Reuss's and Voigt's bounds, and they give the sound speeds and the Debye temperature. The hydrostatic bulk modulus is a single crystal's, in the limit of zero pressure. The minimum conductivity is Cahill's estimate of what vibrations alone would carry in the same solid fully disordered, at high temperature, and isn't the crystal's.", "An elastically stable crystal can still have unstable vibrations.", "The remaining notes are on the crystal's structure and ground state.", "The gap of a halide in r²SCAN is typically 25 to 35% too narrow, by our tests."], "values": {"bulk_modulus_GPa": 45.0, "shear_modulus_GPa": 23.0, "young_modulus_GPa": 59.0, "poisson_ratio": 0.28, "elastically_stable": true, "elastic_constants_GPa": {"C11": 79.3, "C12": 27.8, "C44": 21.4}, "density_g_per_cm3": 2.78, "hydrostatic_bulk_modulus_GPa": 45.0, "bulk_modulus_bounds_GPa": [45.0, 45.0], "shear_modulus_bounds_GPa": [22.9, 23.1], "universal_anisotropy_index": 0.05, "bulk_over_shear_modulus": 1.95, "young_moduli_along_x_y_z_GPa": [64.9, 64.9, 64.9], "linear_compressibilities_along_x_y_z_per_TPa": [7.41, 7.41, 7.41], "longitudinal_sound_speed_km_per_s": 5.22, "transverse_sound_speed_km_per_s": 2.88, "mean_sound_speed_km_per_s": 3.21, "debye_temperature_K": 415, "minimum_lattice_thermal_conductivity_W_per_m_K": 1.2}, "structure": {"cell": {"a": 12.483}, "sites": [["Na", "24c", 0.125, 0, 0.25], ["Li", "24d", 0.375, 0, 0.25], ["Sc", "16a", 0, 0, 0], ["F", "96h", 0.0304, 0.0525, 0.6496]], "relaxed_in": "r²SCAN", "starting_structure": "a measured one from the Crystallography Open Database"}, "ground_state": {"method": "r²SCAN", "program": "dft", "energy_above_hull_meV_per_atom": 0, "magnetic_order": "none"}, "run_times": {"this_property": ["r²SCAN relaxation in a fixed cell for the elastic constants, 3 runs (80 atoms, 3×3×3 k-mesh): from 13 s (1 step) to 28 s (4 steps) on 16 vCPUs (AMD EPYC), summing to 68 s."]}}